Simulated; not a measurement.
{"formula": "Ca2Al", "space_group": "C2/m", "property": "relaxed structure and formation energy", "method": {"name": "r²SCAN", "program": "dft", "known_error": "On alloys and other crystals with few anions or none in our tests, it missed measured formation enthalpies by 0.05 eV per atom and volumes by 1.5% on average. Its competing phases and elements may have used any of our builds. Put on one zero, their energies agreed within 0.13 meV per atom in nine of ten, but about one magnetic run in fifty ended in another state."}, "notes": ["A learned potential took the relaxation's first steps, and DFT finished it. No distortion of lower symmetry was looked for, except any that an order of spins or orbitals brings, so the crystal may be unstable against one.", "The states at the Fermi level are averaged over about 0.1 eV.", "A label such as Ca1 counts that element's sites, in the structure's order.", "The formation energy is relative to fcc Ca and fcc Al."], "structure": {"cell": {"a": 15.63, "b": 4.356, "c": 6.201, "beta": 101.37}, "sites": [["Ca", "4i", 0.0818, 0, 0.2904], ["Ca", "4i", 0.3455, 0, 0.1717], ["Al", "4i", 0.2667, 0, 0.6247]], "relaxed_in": "r²SCAN", "before_relaxation": {"source": "a calculated one from the Alexandria database", "space_group": "C2/m", "cell": {"a": 15.581, "b": 4.356, "c": 6.157, "beta": 101.21}, "sites": [["Ca", "4i", 0.0806, 0, 0.2921], ["Ca", "4i", 0.3469, 0, 0.1708], ["Al", "4i", 0.2671, 0, 0.626]]}}, "values": {"formation_energy_eV_per_atom": -0.177, "cohesive_energy_eV_per_atom": 2.76, "band_gap_eV": 0.0, "states_at_fermi_level_per_eV_per_atom": 0.59, "unenhanced_sommerfeld_coefficient_mJ_per_K2_per_mol_of_atoms": 1.39, "density_g_per_cm3": 1.72, "volume_Å3_per_atom": 34.49, "magnetic_order": "ferrimagnetic", "kind_of_order_is_decided_in_this_method": false, "net_moment_μB_per_formula_unit": 0.05, "dimensions_of_bonding": 3, "is_polar": false, "nearest_neighbours_Å": {"Al–Al": 2.66, "Ca–Al": 3.18}, "neighbours": {"Ca1": "3 Al (2 at 3.18 and 1 at 3.21 Å) and 6 Ca at 3.94 to 3.99 Å", "Ca2": "4 Al (2 at 3.21, 1 at 3.28 and 1 at 3.37 Å) and 6 Ca (2 at 3.94 and 4 at 3.96 Å)", "Al": "2 Al at 2.66 Å (110° apart) and 7 Ca at 3.18 to 3.37 Å"}, "energy_above_hull_meV_per_atom": null}, "notes_on_the_results": {"notes": ["The energy above the hull has no value, since the competing phases weren't searched for spins that no one atom holds, which could lower them too. Nor were the elements, so the formation energy may be too low. The crystal's state without spin lies at least 40 meV per atom above the hull, by our list of measured and predicted phases in the same method, and perhaps much more.", "The magnetic order is undecided, since the runs disagree on how the lowest states rank. The spin density's absolute value adds up to 0.62 μB per formula unit, and the moments within atomic spheres, without their signs, to 0.05. Before it's relaxed, this state lies 4.3 meV per atom below the one without spin. DFT often gives a metal weak moments that the real one lacks, so this one's may not be real.", "The lowest antiferromagnetic state lies 1.2 meV per atom above this one, with the full k-points and before either is relaxed."]}, "run_times": {"relaxation_and_ground_state": ["The learned potential PET-MAD, first guess at the structure, which DFT may not use (6 atoms): 8 s on 4 vCPUs (AMD EPYC).", "r²SCAN single point, 8 runs (6 atoms): from 6 s (196 k-points, light settings) to 66 s (196 k-points, spin-polarised, light settings) on 4 vCPUs, summing to 3.1 min.", "r²SCAN single point, 2 runs (12 atoms, spin-polarised, light settings): 18 s (96 k-points) and 20 s (98 k-points) on 16 vCPUs (Intel Xeon).", "r²SCAN relaxation, 2 runs (6 atoms): 6 s (200 k-points, 6 steps) and 12 s (540 k-points, 5 steps) on 16 vCPUs (AMD EPYC).", "r²SCAN single point, 20 runs: from 7 s (6 atoms, 96 k-points, light settings) to 9.2 min (12 atoms, 594 k-points, spin-polarised) on 4 vCPUs (Intel Xeon), summing to 27 min.", "r²SCAN single point (12 atoms, 648 k-points, spin-polarised): 2.0 min on 16 vCPUs (Intel Xeon).", "r²SCAN single point, 2 runs (12 atoms, 256 k-points, spin-polarised): 20 to 32 min each on 4 vCPUs (Intel Xeon).", "r²SCAN single point, 2 runs (12 atoms, 256 k-points, spin-polarised): 13 to 16 min each on 16 vCPUs (Intel Xeon).", "r²SCAN relaxation (12 atoms, 240 k-points, spin-polarised, 4 steps): 2.0 min on 16 vCPUs (Intel Xeon).", "r²SCAN single point with band energies, 2 runs (12 atoms, 256 k-points, bands at 168 k-points, spin-polarised): 3.7 to 6.3 min each on 16 vCPUs (Intel Xeon).", "r²SCAN single point with band energies, 2 runs (12 atoms, 256 k-points, bands at 168 k-points, spin-polarised): 11 to 15 min each on 16 vCPUs (Intel Xeon).", "Together these used 24 vCPU-hours."]}}